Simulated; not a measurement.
{"formula": "LaCu2Al4Si", "space_group": "Pmm2", "property": "relaxed structure and formation energy", "method": {"name": "r²SCAN", "program": "dft", "known_error": "On alloys and other crystals with few anions or none in our tests, it missed measured formation enthalpies by 0.05 eV per atom and volumes by 1.5% on average. Its competing phases and elements may have used any of our builds. Put on one zero, their energies agreed within 0.13 meV per atom in nine of ten, but about one magnetic run in fifty ended in another state."}, "notes": ["A learned potential took the relaxation's first steps, and DFT finished it. No distortion of lower symmetry was looked for, except any that an order of spins or orbitals brings, so the crystal may be unstable against one.", "The hull is built from a list of measured and predicted phases of these elements, in the same method. Most of those were relaxed by a learned potential and then loosely by DFT, which in a few left the potential's cell as it was.", "In our tests the cohesive energies of 22 transition metals missed by 0.4 eV per atom on average, and a compound carries its elements' errors in proportion.", "The states at the Fermi level are averaged over about 0.1 eV.", "A label such as Cu1 counts that element's sites, in the structure's order.", "The formation energy is relative to double hcp La, fcc Cu, fcc Al and diamond Si.", "The relaxed crystal is itself among the listed phases, one from the Materials Project."], "structure": {"cell": {"a": 4.218, "b": 4.232, "c": 7.941}, "sites": [["La", "1a", 0, 0, 0], ["Cu", "1a", 0, 0, 0.4818], ["Cu", "1d", 0.5, 0.5, 0.1602], ["Al", "1b", 0, 0.5, 0.3188], ["Al", "1b", 0, 0.5, 0.6578], ["Al", "1c", 0.5, 0, 0.6501], ["Al", "1d", 0.5, 0.5, 0.8565], ["Si", "1c", 0.5, 0, 0.3127]], "relaxed_in": "r²SCAN", "before_relaxation": {"source": "a calculated one from the Materials Project", "space_group": "Pmm2", "cell": {"a": 4.212, "b": 4.256, "c": 7.96}, "sites": [["La", "1a", 0, 0, 0], ["Cu", "1a", 0, 0, 0.4901], ["Cu", "1d", 0.5, 0.5, 0.1616], ["Al", "1b", 0, 0.5, 0.3234], ["Al", "1b", 0, 0.5, 0.6615], ["Al", "1c", 0.5, 0, 0.656], ["Al", "1d", 0.5, 0.5, 0.8604], ["Si", "1c", 0.5, 0, 0.3189]]}}, "values": {"formation_energy_eV_per_atom": -0.362, "energy_above_hull_meV_per_atom": 113, "cohesive_energy_eV_per_atom": 4.21, "band_gap_eV": 0.0, "states_at_fermi_level_per_eV_per_atom": 0.21, "unenhanced_sommerfeld_coefficient_mJ_per_K2_per_mol_of_atoms": 0.49, "density_g_per_cm3": 4.71, "volume_Å3_per_atom": 17.72, "magnetic_order": "none", "dimensions_of_bonding": 3, "is_polar": true, "nearest_neighbours_Å": {"Cu–Al": 2.41, "Cu–Si": 2.44, "La–Al": 3.2}, "neighbours": {"La": "10 Al at 3.20 to 3.49 Å, 4 Cu at 3.25 Å and 2 Si at 3.26 Å", "Cu1": "6 Al (2 at 2.48, 2 at 2.50 and 2 at 2.54 Å) and 2 Si at 2.50 Å", "Cu2": "3 Al (1 at 2.41 and 2 at 2.46 Å), 2 Si at 2.44 Å and 4 La at 3.25 Å", "Al1": "4 Cu (2 at 2.46 and 2 at 2.48 Å), 1 Al at 2.69 Å, 4 Si at 2.99 Å and 2 La at 3.30 Å", "Al2": "2 Cu at 2.54 Å, 7 Al (2 at 2.63, 1 at 2.69 and 4 at 2.99 Å) and 2 La at 3.44 Å", "Al3": "2 Cu at 2.50 Å, 6 Al (2 at 2.68 and 4 at 2.99 Å), 1 Si at 2.68 Å and 2 La at 3.49 Å", "Al4": "1 Cu at 2.41 Å, 4 Al (2 at 2.63 and 2 at 2.68 Å) and 4 La at 3.20 Å", "Si": "4 Cu (2 at 2.44 and 2 at 2.50 Å), 5 Al (1 at 2.68 and 4 at 2.99 Å) and 2 La at 3.26 Å"}, "shortest_distances_of_other_pairs_Å": {"Cu–Cu": 3.93}, "lowest_mixture_of_other_formulas": [{"formula": "LaCuAl2Si", "space_group": "I4mm", "share_of_atoms": 0.625, "formation_energy_eV_per_atom": -0.574, "structure_is_by_analogy": true}, {"formula": "CuAl2", "space_group": "Fm-3m", "share_of_atoms": 0.375, "formation_energy_eV_per_atom": -0.211, "structure_is_from": "the Materials Project"}], "energy_above_that_mixture_meV_per_atom": 76}, "notes_on_the_results": {"notes": ["The crystal lies 113 meV per atom above another structure of this formula, one built by analogy with a form of LaAu₂Al₄Si, in space group P4/nmm. That structure has a formation energy of −0.475 eV per atom and 17.5 Å³ per atom, and is listed with 16 atoms in its primitive cell. On its own mesh of k-points, that structure's gap is zero in r²SCAN.", "No lower state came from starting with parallel spins."]}, "run_times": {"relaxation_and_ground_state": ["The learned potential PET-MAD, first guess at the structure, which DFT may not use (8 atoms): 8 s on 4 vCPUs (Intel Xeon).", "r²SCAN single point, 5 runs (8 atoms): from 6 s (216 k-points, light settings) to 25 s (630 k-points) on 4 vCPUs (Intel Xeon), summing to 66 s.", "r²SCAN relaxation, 2 runs (8 atoms, 5 steps): 24 s (280 k-points) and 29 s (630 k-points) on 4 vCPUs (Intel Xeon).", "r²SCAN single point with band energies (8 atoms, 320 k-points, bands at 282 k-points): 24 s on 4 vCPUs (Intel Xeon 6975P-C).", "Together these used 10 vCPU-minutes."]}}